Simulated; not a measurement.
{"formula": "Ba3Lu2Zn5O11", "space_group": "F-43m", "property": "elastic stiffness", "method": {"name": "r²SCAN, from the stresses under strains of about 1% with the atoms relaxed, at 0 K", "program": "dft", "known_error": "In our tests of r²SCAN on semiconductors and insulators without moments, the bulk modulus was typically 6% from the measured one (167 crystals), and the shear modulus 4%, mostly too high (57)."}, "notes": ["The constants are the independent ones, in Voigt's notation.", "The first three moduli are a polycrystal's, as Hill's means of Reuss's and Voigt's bounds, and they give the sound speeds and the Debye temperature. The hydrostatic bulk modulus is a single crystal's, in the limit of zero pressure. The minimum conductivity is Cahill's estimate of what vibrations alone would carry in the same solid fully disordered, at high temperature, and isn't the crystal's.", "An elastically stable crystal can still have unstable vibrations.", "The remaining notes are on the crystal's structure and ground state.", "The gap in r²SCAN is typically 20 to 30% too narrow, by our tests."], "values": {"bulk_modulus_GPa": 109, "shear_modulus_GPa": 46.5, "young_modulus_GPa": 122, "poisson_ratio": 0.31, "elastically_stable": true, "elastic_constants_GPa": {"C11": 157, "C12": 85.1, "C44": 55.4}, "density_g_per_cm3": 6.9, "hydrostatic_bulk_modulus_GPa": 109, "bulk_modulus_bounds_GPa": [109, 109], "shear_modulus_bounds_GPa": [45.5, 47.6], "universal_anisotropy_index": 0.23, "bulk_over_shear_modulus": 2.34, "young_moduli_along_x_y_z_GPa": [96.8, 96.8, 96.8], "linear_compressibilities_along_x_y_z_per_TPa": [3.06, 3.06, 3.06], "longitudinal_sound_speed_km_per_s": 4.98, "transverse_sound_speed_km_per_s": 2.6, "mean_sound_speed_km_per_s": 2.9, "debye_temperature_K": 355, "minimum_lattice_thermal_conductivity_W_per_m_K": 0.95}, "structure": {"cell": {"a": 13.452}, "sites": [["Ba", "24f", 0.2057, 0, 0], ["Lu", "16e", 0.3362, 0.3362, 0.3362], ["Zn", "16e", 0.5835, 0.5835, 0.5835], ["Zn", "24g", 0.5833, 0.25, 0.25], ["O", "4a", 0, 0, 0], ["O", "4b", 0.5, 0.5, 0.5], ["O", "16e", 0.169, 0.169, 0.169], ["O", "16e", 0.8416, 0.8416, 0.8416], ["O", "48h", 0.1659, 0.1659, 0.4996]], "relaxed_in": "r²SCAN", "starting_structure": "a measured one from the Crystallography Open Database"}, "ground_state": {"method": "r²SCAN", "program": "dft", "energy_above_hull_meV_per_atom": 0, "magnetic_order": "none"}, "run_times": {"this_property": ["r²SCAN relaxation in a fixed cell for the elastic constants, 3 runs (42 atoms, 3×3×3 k-mesh): from 10 s (2 steps) to 59 s (5 steps) on 16 vCPUs, summing to 1.8 min."]}}